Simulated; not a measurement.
{"formula": "Sc2NiAl", "space_group": "P4/mmm", "property": "relaxed structure and formation energy", "method": {"name": "r²SCAN", "program": "dft", "known_error": "On alloys and other crystals with few anions or none in our tests, it missed measured formation enthalpies by 0.05 eV per atom and volumes by 1.5% on average. Its competing phases and elements may have used any of our builds. Put on one zero, their energies agreed within 0.13 meV per atom in nine of ten, but about one magnetic run in fifty ended in another state."}, "notes": ["A learned potential took the relaxation's first steps, and DFT finished it. No distortion of lower symmetry was looked for, except any that an order of spins or orbitals brings, so the crystal may be unstable against one.", "The hull is built from a list of measured and predicted phases of these elements, in the same method. Most of those were relaxed by a learned potential and then loosely by DFT, which in a few left the potential's cell as it was.", "In our tests the cohesive energies of 22 transition metals missed by 0.4 eV per atom on average, and a compound carries its elements' errors in proportion.", "The states at the Fermi level are averaged over about 0.1 eV.", "The formation energy is relative to hcp Sc (ferromagnetic in r²SCAN, unlike the real metal; the moments lower that metal by about 40 meV per Sc atom), ferromagnetic fcc Ni and fcc Al.", "Our list of phases has no other structure of this formula, so none was compared."], "structure": {"cell": {"a": 3.229, "c": 6.718}, "sites": [["Sc", "2g", 0, 0, 0.2242], ["Ni", "1c", 0.5, 0.5, 0], ["Al", "1d", 0.5, 0.5, 0.5]], "relaxed_in": "r²SCAN", "before_relaxation": {"source": "a calculated one from the Alexandria database", "space_group": "P4/mmm", "cell": {"a": 3.276, "c": 6.601}, "sites": [["Sc", "2g", 0, 0, 0.2279], ["Ni", "1c", 0.5, 0.5, 0], ["Al", "1d", 0.5, 0.5, 0.5]]}}, "values": {"formation_energy_eV_per_atom": -0.475, "energy_above_hull_meV_per_atom": 44, "cohesive_energy_eV_per_atom": 4.55, "band_gap_eV": 0.0, "states_at_fermi_level_per_eV_per_atom": 0.55, "unenhanced_sommerfeld_coefficient_mJ_per_K2_per_mol_of_atoms": 1.3, "density_g_per_cm3": 4.16, "volume_Å3_per_atom": 17.51, "magnetic_order": "none", "dimensions_of_bonding": 3, "is_polar": false, "nearest_neighbours_Å": {"Sc–Ni": 2.73, "Sc–Al": 2.94}, "neighbours": {"Sc": "4 Ni at 2.73 Å, 4 Al at 2.94 Å and 5 Sc (1 at 3.01 and 4 at 3.23 Å)", "Ni": "8 Sc at 2.73 Å [cube]", "Al": "8 Sc at 2.94 Å and 4 Al at 3.23 Å"}, "shortest_distances_of_other_pairs_Å": {"Ni–Ni": 3.23, "Ni–Al": 3.36}, "lowest_mixture_of_other_formulas": [{"formula": "Sc2Ni2Al", "space_group": "Immm", "share_of_atoms": 0.357, "formation_energy_eV_per_atom": -0.59, "structure_is_by_analogy": true}, {"formula": "Sc11Ni4Al9", "space_group": "Cmmm", "share_of_atoms": 0.343, "formation_energy_eV_per_atom": -0.569, "structure_is_from": "Alexandria"}, {"formula": "Sc4NiAl", "space_group": "F-43m", "share_of_atoms": 0.3, "formation_energy_eV_per_atom": -0.375, "structure_is_from": "Alexandria"}], "energy_above_that_mixture_meV_per_atom": 44}, "notes_on_the_results": {"notes": ["The relaxed crystal is itself among the listed phases, one from Alexandria.", "No lower state came from starting with parallel or opposed spins. The first, coarse run had moments, which died in the relaxation."]}, "run_times": {"relaxation_and_ground_state": ["The learned potential PET-OMat, first guess at the structure, which DFT may not use (4 atoms): 7 s on 4 vCPUs (AMD EPYC).", "r²SCAN single point, 11 runs: from 5 s (4 atoms, 486 k-points, light settings) to 17 s (8 atoms, 216 k-points, spin-polarised, light settings) on 4 vCPUs (AMD EPYC), summing to 1.7 min.", "r²SCAN relaxation, 2 runs (4 atoms, 512 k-points, spin-polarised, 6 steps): 18 to 21 s each on 4 vCPUs (AMD EPYC).", "r²SCAN relaxation (4 atoms, 3,072 k-points, 5 steps): 14 s on 16 vCPUs (AMD EPYC).", "r²SCAN single point with band energies (4 atoms, 576 k-points, bands at 277 k-points): 12 s on 4 vCPUs (AMD EPYC).", "Together these used 14 vCPU-minutes."]}}